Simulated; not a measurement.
{"material": "Cd(0001) on HfN(001) (rock salt structure)", "family": "metal films on conducting carbides and nitrides", "design": {"metal": "Cd(0001)", "substrate": "HfN(001)"}, "interface": "Cd(0001) on HfN(001) (rock salt structure)", "metal_structure": "hcp", "model": "A clean film on a clean face, at 0 K. It is strained to a common cell with at least six of its atoms to a layer, and never to a smaller one or a multiple of that, even where the two lattices match, so it usually meets the face at many different sites. The work of adhesion is the work to part them, or twice the metal's surface energy if that is less. The contact angle follows from it by the Young–Dupré equation.", "method": "r²SCAN+rVV10 with PAW at 450 eV, in the DFT code. The learned potential PET-MAD searched for the face's reconstruction and the film's placing, and DFT relaxed the lowest that it found, with the ceramic's lower half held and the film's outer layers rigid. There is no dipole correction. Each material's crystal and surface energy, and an insulator's band edges, were calculated once beforehand, and aren't among this design's timed runs.", "check_against_measurements": {"summary": "The work of adhesion was compared with published wetting, mostly read at second hand (Samsonov 1980, Xiao 1996, Nicholas 1998, Frage 2002, and others). Nearly all is of liquid drops, whose works were divided by 0.78, the median ratio of the liquids' measured tensions to the calculated surface energies. Only six pairs on these crystals were scored, too few for a verdict. Changes between Ag, Cu, Co and Ni on TiN were 0.89 J/m² off, against 1.68 for predicting none. The one change of substrate was 2.7 J/m² off, against a single doubtful angle for Co on ZrN, so the least change is supported only for a change of metal. On TiN and TiC, Ag, Cu, Co and Sn came out 0.5 to 1.2 J/m² too high. Pairs that reacted in the laboratory or were disputed were left out, though some are allowed here, such as Co on TiC. The angle was not scored, and the height is unchecked. Those six are all on the rock salt structure. Two that were found later, Cu on Mo₂C and Ag on Ti₂SnC, were missed by 0.1 and 0.2 J/m². The second was calculated to wet fully, so its value is just twice silver's surface energy. The other structures are unchecked, as are films of Sb, Bi and compounds.", "properties": {"work of adhesion": {"bar": "missed, with an error in a change of 1.30 J/m² where at most 0.45 was allowed, on 4 independent changes where 8 were needed", "least_change_taken_as_resolved": "1.5 J/m²"}}}, "known_limit": "The work to part is the strained film's, while the metal's surface energy is the unstrained one. The contact angle, the cap on the work of adhesion and any interface energy therefore mix the two, and may be biased where the strain changes the film's area by over 5%, as it does in this cell. The size of that bias wasn't calculated.", "work_of_adhesion_J_per_m2": 0.92, "work_to_part_J_per_m2": 1.52, "work_to_part_before_sides_relax_J_per_m2": 1.91, "work_to_part_by_PET_MAD_J_per_m2": 0.78, "given_back_as_sides_relax_J_per_m2": {"film": 0.09, "ceramic": 0.31}, "contact_angle_degrees": 0, "metal_surface_energy_J_per_m2": 0.46, "ceramic_surface_energy_mean_of_both_faces_J_per_m2": 2.04, "first_layer_above_highest_ceramic_atom_angstrom": 2.96, "first_layer_to_nearest_ceramic_atom": {"Cd–N": {"least_angstrom": 2.73, "mean_angstrom": 3.34, "film_atoms": 16, "film_atoms_near_the_least": 6, "near_means_within_angstrom": 0.35}, "Cd–Hf": {"least_angstrom": 3.05, "mean_angstrom": 3.27, "film_atoms": 16, "film_atoms_near_the_least": 14, "near_means_within_angstrom": 0.35}}, "in_the_top_angstrom_of_a_cell_of_the_bare_face": "1 N and 1 Hf", "area_angstrom2": 112.1, "film_principal_strains": [-0.0263, -0.0572], "angle_as_laid_between_film_shortest_in_plane_bond_and_face_shortest_repeat_degrees": 4.1, "k_mesh": [3, 3, 1], "structure_relaxed_by_PET_MAD": {"cell_angstrom": [[3.193, 9.578, 0.0], [-9.578, 6.385, 0.0], [0.0, 0.0, 29.956]], "elements": ["N", "N", "N", "N", "N", "N", "N", "N", "N", "N", "N", "Hf", "Hf", "Hf", "Hf", "Hf", "Hf", "Hf", "Hf", "Hf", "Hf", "Hf", "N", "N", "N", "N", "N", "N", "N", "N", "N", "N", "N", "Hf", "Hf", "Hf", "Hf", "Hf", "Hf", "Hf", "Hf", "Hf", "Hf", "Hf", "N", "N", "N", "N", "N", "N", "N", "N", "N", "N", "N", "Hf", "Hf", "Hf", "Hf", "Hf", "Hf", "Hf", "Hf", "Hf", "Hf", "Hf", "N", "N", "N", "N", "N", "N", "N", "N", "N", "N", "N", "Hf", "Hf", "Hf", "Hf", "Hf", "Hf", "Hf", "Hf", "Hf", "Hf", "Hf", "Cd", "Cd", "Cd", "Cd", "Cd", "Cd", "Cd", "Cd", "Cd", "Cd", "Cd", "Cd", "Cd", "Cd", "Cd", "Cd", "Cd", "Cd", "Cd", "Cd", "Cd", "Cd", "Cd", "Cd", "Cd", "Cd", "Cd", "Cd", "Cd", "Cd", "Cd", "Cd", "Cd", "Cd", "Cd", "Cd", "Cd", "Cd", "Cd", "Cd", "Cd", "Cd", "Cd", "Cd", "Cd", "Cd", "Cd", "Cd", "Cd", "Cd", "Cd", "Cd", "Cd", "Cd", "Cd", "Cd", "Cd", "Cd", "Cd", "Cd", "Cd", "Cd", "Cd", "Cd"], "positions_angstrom": [[-4.789, 7.981, 5.5], [-4.789, 11.174, 5.5], [-4.789, 14.366, 5.5], [-1.596, 4.788, 5.5], [-1.596, 7.981, 5.5], [-1.596, 11.174, 5.5], [-4.789, 4.788, 5.5], [-7.982, 7.981, 5.5], [-7.982, 11.174, 5.5], [1.596, 7.981, 5.5], [-1.596, 1.596, 5.5], [-6.385, 6.385, 5.663], [-6.385, 9.578, 5.663], [-6.385, 12.77, 5.663], [-3.192, 3.192, 5.663], [-3.192, 6.385, 5.663], [-3.192, 9.578, 5.663], [-3.192, 12.77, 5.663], [-6.385, 15.963, 5.663], [0.0, 3.192, 5.663], [0.0, 6.385, 5.663], [0.0, 9.578, 5.663], [-6.385, 6.385, 7.816], [-6.385, 9.578, 7.816], [-6.385, 12.77, 7.816], [-3.193, 3.193, 7.816], [-3.193, 6.385, 7.816], [-3.193, 9.578, 7.816], [-3.193, 12.77, 7.816], [0.0, 0.0, 7.816], [0.0, 3.193, 7.816], [0.0, 6.385, 7.816], [0.0, 9.578, 7.816], [-4.789, 7.982, 7.816], [-4.789, 11.174, 7.816], [-4.789, 14.367, 7.816], [-1.596, 4.789, 7.816], [-1.596, 7.982, 7.816], [-1.596, 11.174, 7.816], [-4.789, 4.789, 7.816], [-7.982, 7.982, 7.816], [1.596, 4.789, 7.816], [1.596, 7.982, 7.816], [-1.596, 1.596, 7.816], [-4.789, 7.985, 10.194], [-4.793, 11.177, 10.169], [-4.79, 14.372, 10.173], [-1.596, 4.792, 10.198], [-1.595, 7.98, 10.168], [-1.593, 11.176, 10.155], [-4.787, 4.792, 10.167], [-7.984, 7.986, 10.189], [1.6, 4.789, 10.208], [1.596, 7.982, 10.198], [-1.598, 1.598, 10.19], [-6.388, 6.393, 10.065], [-6.387, 9.579, 10.069], [-6.386, 12.772, 10.067], [-3.194, 3.196, 10.056], [-3.197, 6.386, 10.059], [-3.199, 9.576, 10.053], [-3.197, 12.776, 10.05], [0.001, 0.001, 10.068], [0.001, 3.197, 10.075], [-0.003, 6.383, 10.072], [-0.006, 9.574, 10.058], [-6.377, 6.398, 12.298], [-6.382, 9.572, 12.318], [-6.388, 12.777, 12.311], [-3.185, 3.189, 12.291], [-3.202, 6.385, 12.277], [-3.197, 9.585, 12.249], [-3.187, 12.779, 12.256], [3.182, 9.579, 12.314], [-0.009, 3.196, 12.329], [0.012, 6.375, 12.315], [0.005, 9.575, 12.292], [-4.79, 7.986, 12.408], [-4.756, 11.194, 12.376], [-4.761, 14.375, 12.379], [-1.601, 4.798, 12.398], [-1.632, 7.993, 12.381], [-1.625, 11.173, 12.353], [-4.803, 4.783, 12.372], [-7.983, 7.962, 12.388], [1.608, 4.766, 12.408], [1.596, 7.974, 12.384], [-1.601, 1.6, 12.367], [0.021, 18.117, 15.356], [-3.038, 11.333, 15.439], [-2.524, 19.612, 15.117], [-2.878, 14.158, 15.499], [-5.59, 12.874, 15.07], [-4.853, 21.2, 15.894], [-2.63, 16.95, 15.973], [-5.339, 15.701, 15.235], [-7.872, 14.474, 15.939], [-7.093, 22.792, 15.11], [-5.149, 18.455, 15.472], [-7.737, 17.317, 15.929], [-10.085, 16.064, 14.931], [-7.55, 20.153, 15.971], [-0.392, 12.548, 14.95], [-0.272, 15.376, 15.07], [-2.34, 9.688, 17.979], [-2.139, 12.524, 18.0], [-4.668, 11.282, 18.738], [-1.935, 15.292, 18.466], [-4.509, 14.082, 18.879], [-7.095, 12.89, 18.478], [-1.623, 18.059, 18.978], [-4.33, 16.885, 18.601], [-6.944, 15.693, 18.528], [-9.62, 14.494, 18.792], [-4.068, 19.653, 18.438], [-6.746, 18.492, 18.603], [-9.434, 17.292, 18.823], [-6.542, 21.286, 18.864], [-9.183, 20.099, 18.83], [0.668, 16.424, 17.924], [-0.028, 17.937, 21.671], [-3.021, 11.153, 21.671], [-2.423, 19.533, 21.671], [-2.822, 13.946, 21.671], [-5.416, 12.749, 21.671], [-4.817, 21.13, 21.671], [-2.622, 16.74, 21.671], [-5.216, 15.543, 21.671], [-7.81, 14.345, 21.671], [-7.212, 22.726, 21.671], [-5.017, 18.336, 21.671], [-7.611, 17.139, 21.671], [-10.205, 15.942, 21.671], [-7.411, 19.932, 21.671], [-0.427, 12.35, 21.671], [-0.228, 15.144, 21.671], [-2.29, 9.69, 24.456], [-2.09, 12.483, 24.456], [-4.684, 11.286, 24.456], [-1.891, 15.276, 24.456], [-4.485, 14.079, 24.456], [-7.079, 12.882, 24.456], [-1.691, 18.07, 24.456], [-4.285, 16.873, 24.456], [-6.879, 15.676, 24.456], [-9.473, 14.478, 24.456], [-4.086, 19.666, 24.456], [-6.68, 18.469, 24.456], [-9.274, 17.272, 24.456], [-6.48, 21.263, 24.456], [-9.074, 20.066, 24.456], [0.703, 16.474, 24.456]]}, "structure_relaxed_by_DFT": {"cell_angstrom": [[3.193, 9.578, 0.0], [-9.578, 6.385, 0.0], [0.0, 0.0, 29.956]], "elements": ["N", "N", "N", "N", "N", "N", "N", "N", "N", "N", "N", "Hf", "Hf", "Hf", "Hf", "Hf", "Hf", "Hf", "Hf", "Hf", "Hf", "Hf", "N", "N", "N", "N", "N", "N", "N", "N", "N", "N", "N", "Hf", "Hf", "Hf", "Hf", "Hf", "Hf", "Hf", "Hf", "Hf", "Hf", "Hf", "N", "N", "N", "N", "N", "N", "N", "N", "N", "N", "N", "Hf", "Hf", "Hf", "Hf", "Hf", "Hf", "Hf", "Hf", "Hf", "Hf", "Hf", "N", "N", "N", "N", "N", "N", "N", "N", "N", "N", "N", "Hf", "Hf", "Hf", "Hf", "Hf", "Hf", "Hf", "Hf", "Hf", "Hf", "Hf", "Cd", "Cd", "Cd", "Cd", "Cd", "Cd", "Cd", "Cd", "Cd", "Cd", "Cd", "Cd", "Cd", "Cd", "Cd", "Cd", "Cd", "Cd", "Cd", "Cd", "Cd", "Cd", "Cd", "Cd", "Cd", "Cd", "Cd", "Cd", "Cd", "Cd", "Cd", "Cd", "Cd", "Cd", "Cd", "Cd", "Cd", "Cd", "Cd", "Cd", "Cd", "Cd", "Cd", "Cd", "Cd", "Cd", "Cd", "Cd", "Cd", "Cd", "Cd", "Cd", "Cd", "Cd", "Cd", "Cd", "Cd", "Cd", "Cd", "Cd", "Cd", "Cd", "Cd", "Cd"], "positions_angstrom": [[-4.789, 7.981, 5.5], [-4.789, 11.174, 5.5], [-4.789, 14.366, 5.5], [-1.596, 4.788, 5.5], [-1.596, 7.981, 5.5], [-1.596, 11.174, 5.5], [-4.789, 4.788, 5.5], [-7.982, 7.981, 5.5], [-7.982, 11.174, 5.5], [1.596, 7.981, 5.5], [-1.596, 1.596, 5.5], [-6.385, 6.385, 5.663], [-6.385, 9.578, 5.663], [-6.385, 12.77, 5.663], [-3.192, 3.192, 5.663], [-3.192, 6.385, 5.663], [-3.192, 9.578, 5.663], [-3.192, 12.77, 5.663], [-6.385, 15.963, 5.663], [0.0, 3.192, 5.663], [0.0, 6.385, 5.663], [0.0, 9.578, 5.663], [-6.385, 6.385, 7.816], [-6.385, 9.578, 7.816], [-6.385, 12.77, 7.816], [-3.193, 3.193, 7.816], [-3.193, 6.385, 7.816], [-3.193, 9.578, 7.816], [-3.193, 12.77, 7.816], [0.0, 0.0, 7.816], [0.0, 3.193, 7.816], [0.0, 6.385, 7.816], [0.0, 9.578, 7.816], [-4.789, 7.982, 7.816], [-4.789, 11.174, 7.816], [-4.789, 14.367, 7.816], [-1.596, 4.789, 7.816], [-1.596, 7.982, 7.816], [-1.596, 11.174, 7.816], [-4.789, 4.789, 7.816], [-7.982, 7.982, 7.816], [1.596, 4.789, 7.816], [1.596, 7.982, 7.816], [-1.596, 1.596, 7.816], [-4.79, 7.981, 10.164], [-4.791, 11.173, 10.145], [-4.791, 14.366, 10.148], [-1.598, 4.79, 10.18], [-1.595, 7.978, 10.146], [-1.594, 11.173, 10.14], [-4.788, 4.79, 10.145], [-7.984, 7.977, 10.15], [1.598, 4.782, 10.166], [1.596, 7.976, 10.179], [-1.599, 1.595, 10.177], [-6.384, 6.384, 10.057], [-6.384, 9.575, 10.055], [-6.383, 12.763, 10.056], [-3.196, 3.194, 10.052], [-3.195, 6.386, 10.052], [-3.194, 9.576, 10.055], [-3.194, 12.772, 10.058], [0.003, -0.006, 10.054], [0.004, 3.191, 10.056], [0.0, 6.38, 10.059], [-0.005, 9.573, 10.051], [-6.372, 6.395, 12.294], [-6.384, 9.558, 12.269], [-6.394, 12.764, 12.264], [-3.179, 3.19, 12.266], [-3.192, 6.39, 12.239], [-3.199, 9.586, 12.258], [-3.19, 12.776, 12.272], [3.17, 9.577, 12.265], [-0.028, 3.198, 12.278], [0.019, 6.368, 12.269], [0.017, 9.568, 12.265], [-4.784, 7.981, 12.397], [-4.76, 11.189, 12.381], [-4.764, 14.364, 12.381], [-1.598, 4.81, 12.395], [-1.623, 7.994, 12.384], [-1.628, 11.171, 12.366], [-4.808, 4.782, 12.375], [-7.976, 7.95, 12.377], [1.608, 4.751, 12.4], [1.599, 7.959, 12.392], [-1.595, 1.591, 12.377], [-0.148, 18.16, 15.25], [-3.091, 11.381, 15.372], [-2.574, 19.681, 15.118], [-2.929, 14.201, 15.461], [-5.536, 12.948, 15.136], [-4.937, 21.293, 15.495], [-2.784, 17.007, 15.99], [-5.355, 15.798, 15.129], [-7.904, 14.531, 15.63], [-7.274, 22.885, 15.171], [-5.252, 18.572, 15.206], [-7.77, 17.369, 15.729], [-10.245, 16.121, 15.032], [-7.615, 20.226, 16.012], [-0.444, 12.6, 14.951], [-0.371, 15.409, 15.056], [-2.286, 9.687, 17.874], [-2.098, 12.513, 17.987], [-4.644, 11.28, 18.789], [-1.879, 15.3, 18.329], [-4.485, 14.084, 18.711], [-7.019, 12.872, 18.051], [-1.564, 18.065, 18.81], [-4.281, 16.92, 18.783], [-6.867, 15.702, 18.207], [-9.512, 14.489, 18.675], [-3.964, 19.618, 17.989], [-6.642, 18.516, 18.346], [-9.33, 17.288, 18.679], [-6.384, 21.282, 18.803], [-9.105, 20.107, 18.767], [0.751, 16.419, 17.851], [-0.028, 17.926, 21.523], [-3.021, 11.142, 21.523], [-2.422, 19.522, 21.523], [-2.821, 13.935, 21.523], [-5.415, 12.738, 21.523], [-4.816, 21.118, 21.523], [-2.622, 16.729, 21.523], [-5.216, 15.531, 21.523], [-7.81, 14.334, 21.523], [-7.211, 22.715, 21.523], [-5.016, 18.325, 21.523], [-7.61, 17.128, 21.523], [-10.204, 15.93, 21.523], [-7.41, 19.921, 21.523], [-0.427, 12.339, 21.523], [-0.227, 15.132, 21.523], [-2.289, 9.678, 24.308], [-2.089, 12.472, 24.308], [-4.683, 11.275, 24.308], [-1.89, 15.265, 24.308], [-4.484, 14.068, 24.308], [-7.078, 12.871, 24.308], [-1.69, 18.059, 24.308], [-4.284, 16.862, 24.308], [-6.878, 15.664, 24.308], [-9.472, 14.467, 24.308], [-4.085, 19.655, 24.308], [-6.679, 18.458, 24.308], [-9.273, 17.261, 24.308], [-6.479, 21.252, 24.308], [-9.073, 20.054, 24.308], [0.704, 16.463, 24.308]]}, "work_of_adhesion_is_capped": "The calculated work to part is larger than the metal's own work of cohesion, so the work of adhesion is the latter. The work to part is the interface's, and a margin of under about 0.1 J/m² doesn't settle which would break first.", "run_times": ["search of a film's placings with PET-MAD (152 atoms): 94 s on 16 vCPUs (Intel Xeon).", "r²SCAN+rVV10 relaxation of a slab, 5 runs (64 to 152 atoms): 74 to 1,269 s each on 16 vCPUs (AMD EPYC, Intel Xeon)."]}